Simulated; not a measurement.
{"formula": "Mg2Ga4Sn", "space_group": "P-1", "property": "relaxed structure and formation energy", "method": {"name": "r²SCAN", "program": "dft", "known_error": "On alloys and other crystals with few anions or none in our tests, it missed measured formation enthalpies by 0.05 eV per atom and volumes by 1.5% on average. Its competing phases and elements may have used any of our builds. Put on one zero, their energies agreed within 0.13 meV per atom in nine of ten, but about one magnetic run in fifty ended in another state."}, "notes": ["The values with spin–orbit coupling rest on a further run, with no atom moved. All the others leave it out.", "The hull is built from a list of measured and predicted phases of these elements, in the same method. Most of those were relaxed by a learned potential and then loosely by DFT, which in a few left the potential's cell as it was.", "The states at the Fermi level are averaged over about 0.1 eV.", "A label such as Mg1 counts that element's sites, in the structure's order.", "The formation energy is relative to hcp Mg, α-Ga and grey Sn.", "Our list of phases has no other structure of this formula, so none was compared.", "r²SCAN puts grey tin, the reference for Sn, about 0.1 eV per atom too far below white tin, the metal (against the real difference in Mehl et al., arXiv:2010.07168). So a metal's formation energy can be about 0.1 eV too high for each Sn atom, as our fit to measured intermetallics also finds, with a wide scatter. That changes its energy above the hull only where elemental Sn is a competing phase."], "structure": {"cell": {"a": 6.461, "b": 6.524, "c": 7.924, "alpha": 110.38, "beta": 96.07, "gamma": 108.73}, "sites": [["Mg", "1a", 0, 0, 0], ["Mg", "1h", 0.5, 0.5, 0.5], ["Mg", "2i", 0.0051, 0.2491, 0.4711], ["Ga", "2i", 0.1519, 0.3645, 0.8769], ["Ga", "2i", 0.183, 0.5034, 0.2298], ["Ga", "2i", 0.2606, 0.9716, 0.3144], ["Ga", "2i", 0.393, 0.1839, 0.6834], ["Sn", "2i", 0.3728, 0.8136, 0.8193]], "relaxed_in": "r²SCAN", "before_relaxation": {"source": "a calculated one from the Alexandria database", "space_group": "P1", "cell": {"a": 6.608, "b": 6.634, "c": 7.631, "alpha": 96.58, "beta": 107.19, "gamma": 108.41}, "sites": [["Mg", "1a", 0, 0, 0], ["Mg", "1a", 0.1729, 0.8315, 0.4348], ["Mg", "1a", 0.4828, 0.3171, 0.5789], ["Mg", "1a", 0.7021, 0.8935, 0.5648], ["Ga", "1a", 0.1249, 0.2938, 0.7567], ["Ga", "1a", 0.3709, 0.0382, 0.8548], ["Ga", "1a", 0.4663, 0.054, 0.2341], ["Ga", "1a", 0.4702, 0.6808, 0.799], ["Ga", "1a", 0.6993, 0.7765, 0.1688], ["Ga", "1a", 0.775, 0.4725, 0.3701], ["Ga", "1a", 0.9782, 0.1808, 0.3729], ["Ga", "1a", 0.9975, 0.648, 0.7351], ["Sn", "1a", 0.3048, 0.4913, 0.2274], ["Sn", "1a", 0.8087, 0.4115, 0.984]]}}, "values": {"formation_energy_eV_per_atom": -0.021, "energy_above_hull_meV_per_atom": 111, "cohesive_energy_eV_per_atom": 2.6, "band_gap_eV": 0.0, "states_at_fermi_level_per_eV_per_atom": 0.28, "unenhanced_sommerfeld_coefficient_mJ_per_K2_per_mol_of_atoms": 0.67, "density_g_per_cm3": 5.15, "volume_Å3_per_atom": 20.54, "magnetic_order": "none", "formation_energy_with_spin_orbit_eV_per_atom": -0.021, "band_gap_with_spin_orbit_eV": 0.0, "states_at_fermi_level_with_spin_orbit_per_eV_per_atom": 0.28, "dimensions_of_bonding": 3, "is_polar": false, "nearest_neighbours_Å": {"Ga–Ga": 2.57, "Mg–Ga": 2.81, "Ga–Sn": 2.85}, "neighbours": {"Mg1": "6 Ga (2 at 2.81, 2 at 2.90 and 2 at 2.95 Å), 2 Sn at 3.28 Å and 2 Mg at 3.51 Å [2 more Sn at 3.79 Å]", "Mg2": "6 Ga (2 at 2.81, 2 at 2.87 and 2 at 3.00 Å), 2 Sn at 3.03 Å and 2 Mg at 3.03 Å", "Mg3": "7 Ga at 2.89 to 3.10 Å, 2 Sn at 2.99 and 3.57 Å and 4 Mg at 3.03 to 3.51 Å", "Ga1": "4 Ga at 2.57 to 2.73 Å, 2 Mg at 2.81 and 3.00 Å and 1 Sn at 3.04 Å", "Ga2": "4 Ga at 2.59 to 2.75 Å, 4 Mg at 2.81 to 3.03 Å and 1 Sn at 3.42 Å", "Ga3": "4 Ga at 2.66 to 2.75 Å, 1 Sn at 2.85 Å and 4 Mg at 2.89 to 3.00 Å", "Ga4": "4 Ga at 2.57 to 2.74 Å, 3 Mg (1 at 2.87, 1 at 2.89 and 1 at 3.10 Å) and 1 Sn at 2.94 Å", "Sn": "4 Ga (3 at 2.85 to 3.04 and 1 at 3.42 Å), 1 Sn at 2.90 Å and 4 Mg at 2.99 to 3.57 Å [1 more Mg at 3.79 Å]"}, "lowest_mixture_of_other_formulas": [{"formula": "Mg2Ga5", "space_group": "I4/mmm", "share_of_atoms": 0.8, "formation_energy_eV_per_atom": -0.137, "structure_is_from": "the Materials Project"}, {"formula": "Sn", "share_of_atoms": 0.114}, {"formula": "Mg2Sn", "space_group": "Fm-3m", "share_of_atoms": 0.086, "formation_energy_eV_per_atom": -0.26, "structure_is_from": "the Materials Project"}], "energy_above_that_mixture_meV_per_atom": 111}, "notes_on_the_results": {"notes": ["DFT reaches this structure both by itself and after a learned potential has taken the relaxation's first steps. No distortion of lower symmetry was looked for, except any that an order of spins or orbitals brings, so the crystal may be unstable against one.", "The crystal's relaxation began in space group P1 with 14 atoms in the primitive cell, and ended within 0.03 Å of the higher symmetry of space group P-1.", "No moments survive from a start with parallel spins.", "Its electrons could fill whole bands, but these overlap the next by at least 1.29 eV."]}, "run_times": {"relaxation_and_ground_state": ["The learned potential PET-MAD, first guess at the structure, which DFT may not use (14 atoms): 10 s on 4 vCPUs (AMD EPYC).", "r²SCAN single point, 2 runs (14 atoms, 36 k-points, spin-polarised): 74 to 78 s each on 4 vCPUs (Intel Xeon).", "r²SCAN single point, 2 runs (14 atoms, 120 k-points, light settings): 15 s and 24 s (spin-polarised) on 16 vCPUs (Intel Xeon).", "r²SCAN relaxation, 4 runs (14 atoms): from 30 s (48 k-points, 10 steps) to 2.3 min (144 k-points, 16 steps) on 16 vCPUs (Intel Xeon), summing to 6.0 min.", "r²SCAN single point with band energies (14 atoms, 168 k-points, bands at 404 k-points): 78 s on 16 vCPUs (Intel Xeon).", "r²SCAN single point with density of states (14 atoms, 75 k-points, 600-point k-mesh for the density of states): 32 s on 16 vCPUs (Intel Xeon).", "r²SCAN+SOC single point with density of states (14 atoms, 75 k-points, 600-point k-mesh for the density of states): 3.6 min on 16 vCPUs (Intel Xeon).", "Together these used 3.4 vCPU-hours."]}}